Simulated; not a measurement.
{"material": "amorphous Ti₀.₉Hf₀.₁O₁.₄₅N₀.₃₆ on 4H-SiC", "family": "amorphous insulators on GaN and silicon carbide", "design": {"channel": "4H-SiC", "host": "Ti", "guest": "Hf", "share": 0.1, "nitrogen": 0.2}, "what": "one periodic stack of amorphous Ti₀.₉Hf₀.₁O₁.₄₅N₀.₃₆ and 4H-SiC(0001), with two interfaces", "formula": "Hf4Ti34C120H24N16O64Si120", "method": "Quenched from the melt with the learned potential PET-MAD, and partly relaxed in r²SCAN with the channel's inner planes held. The barriers use this stack's line-up, HSE06 edges for the channel, and dielectric-dependent PBE0 edges for the vibrating glass. The channel is two mirrored halves, whose backs are capped with hydrogen and face each other across a gap.", "check_against_measurements": {"summary": "Barriers for holes were compared with 18 photoemission values from three groups, mostly of simple oxides on GaN. A change of insulator within one group's values was 0.63 eV off, against 1.03 eV for predicting no change, but among the metal oxides alone it was hardly better than predicting no change. Barriers for electrons failed the same check (1.6 eV off, no better than no change), and oxynitrides, the interface's own dipole and the other properties are unchecked.", "properties": {"barrier for holes": {"bar": "missed, with an error in a change of 0.63 eV, where 0.5 was allowed and predicting no change gives 1.03", "least_change_taken_as_resolved": "0.65 eV"}}, "failed": {"barrier for electrons": "an error in a change of 1.63 eV, against a bar of 0.50 and 1.60 for predicting no change"}}, "known_limit": "Against 12 measured cases on GaN and SiC, ten of this method's conduction edges were within about 0.8 eV, as often high as low. MgO's was about 3 eV too low, and that of an oxide of Al and Ti 1.5 eV too high. So a change in the barrier for electrons between insulators was no better than predicting none.", "caveats": ["By our own rule, a cell is partly crystallised if its cations' strongest Bragg peak is over half a perfect crystal's. Glassy ones have 0.15 to 0.4 of it, and some lie between.", "The hybrid's gaps of these glasses can miss those of real films by about 2 eV either way. Silica's is 9.9 eV against a measured 8.9 (Afanas'ev and Stesmans, 2000), and MgO's barriers on GaN are 2.3 eV for holes and 0.1 for electrons, against a measured 1.2 and 2.8 (Supardan and colleagues, 2019)."], "quench_ps": 14.4, "partly_crystallised": false, "strongest_bragg_peak_of_the_cations": 0.3, "barriers_ev": {"electrons": -0.479, "holes": 0.784}, "r2scan_gap_at_one_k_point_ev": 1.867, "largest_force_left_ev_angstrom": 0.403, "structure_from_learned_potential": {"lattice_angstrom": [[9.228, 5.328, 0.0], [-9.228, 5.328, 0.0], [0.0, 0.0, 45.076]], "sites_fractional": [["Si", 0.9998, 0.504, 0.6076], ["Si", 0.1674, 0.8338, 0.6078], ["Si", 0.0013, 0.004, 0.6089], ["Si", 0.1701, 0.3355, 0.6086], ["Si", 0.3317, 0.6654, 0.6078], ["Si", 0.3369, 0.1676, 0.6089], ["Si", 0.5007, 0.5024, 0.6081], ["Si", 0.6659, 0.8319, 0.6077], ["Si", 0.4987, 0.9964, 0.6078], ["Si", 0.6668, 0.3349, 0.6074], ["Si", 0.8311, 0.6668, 0.6076], ["Si", 0.8318, 0.1641, 0.6083], ["C", 0.1669, 0.6674, 0.5934], ["C", 0.3337, 0.0008, 0.5942], ["C", 0.1687, 0.1682, 0.5946], ["C", 0.3335, 0.5002, 0.5939], ["C", 0.4993, 0.831, 0.5935], ["C", 0.5003, 0.3349, 0.5942], ["C", 0.6663, 0.6666, 0.5934], ["C", 0.8338, 0.9993, 0.5939], ["C", 0.6662, 0.1667, 0.5945], ["C", 0.8331, 0.501, 0.5935], ["C", 0.9998, 0.8354, 0.5951], ["C", 0.0008, 0.3344, 0.5956], ["Si", 0.1668, 0.6669, 0.552], ["Si", 0.3333, 0.0002, 0.5523], ["Si", 0.1671, 0.167, 0.5525], ["Si", 0.3333, 0.4999, 0.5522], ["Si", 0.4997, 0.8327, 0.5521], ["Si", 0.4998, 0.3336, 0.5523], ["Si", 0.6664, 0.6665, 0.552], ["Si", 0.8335, 0.9997, 0.5523], ["Si", 0.6665, 0.1665, 0.5524], ["Si", 0.8332, 0.5002, 0.5519], ["Si", 0.9998, 0.8339, 0.5526], ["Si", 0.0003, 0.3335, 0.5527], ["C", 0.1667, 0.5, 0.5383], ["C", 0.3333, 0.8333, 0.5383], ["C", 0.1667, 1.0, 0.5383], ["C", 0.3333, 0.3333, 0.5383], ["C", 0.5, 0.6667, 0.5383], ["C", 0.5, 0.1667, 0.5383], ["C", 0.6667, 0.5, 0.5383], ["C", 0.8333, 0.8333, 0.5383], ["C", 0.6667, 1.0, 0.5383], ["C", 0.8333, 0.3333, 0.5383], ["C", 0.0, 0.6667, 0.5383], ["C", 0.0, 0.1667, 0.5383], ["Si", 0.1667, 0.5, 0.4962], ["Si", 0.3333, 0.8333, 0.4962], ["Si", 0.1667, 1.0, 0.4962], ["Si", 0.3333, 0.3333, 0.4962], ["Si", 0.5, 0.6667, 0.4962], ["Si", 0.5, 0.1667, 0.4962], ["Si", 0.6667, 0.5, 0.4962], ["Si", 0.8333, 0.8333, 0.4962], ["Si", 0.6667, 1.0, 0.4962], ["Si", 0.8333, 0.3333, 0.4962], ["Si", 0.0, 0.6667, 0.4962], ["Si", 0.0, 0.1667, 0.4962], ["C", 0.1667, 0.6667, 0.4823], ["C", 0.3333, 0.0, 0.4823], ["C", 0.1667, 0.1667, 0.4823], ["C", 0.3333, 0.5, 0.4823], ["C", 0.5, 0.8333, 0.4823], ["C", 0.5, 0.3333, 0.4823], ["C", 0.6667, 0.6667, 0.4823], ["C", 0.8333, 0.0, 0.4823], ["C", 0.6667, 0.1667, 0.4823], ["C", 0.8333, 0.5, 0.4823], ["C", 0.0, 0.8333, 0.4823], ["C", 0.0, 0.3333, 0.4823], ["Si", 0.1667, 0.6667, 0.4404], ["Si", 0.3333, 0.0, 0.4404], ["Si", 0.1667, 0.1667, 0.4404], ["Si", 0.3333, 0.5, 0.4404], ["Si", 0.5, 0.8333, 0.4404], ["Si", 0.5, 0.3333, 0.4404], ["Si", 0.6667, 0.6667, 0.4404], ["Si", 0.8333, 0.0, 0.4404], ["Si", 0.6667, 0.1667, 0.4404], ["Si", 0.8333, 0.5, 0.4404], ["Si", 0.0, 0.8333, 0.4404], ["Si", 0.0, 0.3333, 0.4404], ["C", 1.0, 0.5, 0.4265], ["C", 0.1667, 0.8333, 0.4265], ["C", 0.0, 0.0, 0.4265], ["C", 0.1667, 0.3333, 0.4265], ["C", 0.3333, 0.6667, 0.4265], ["C", 0.3333, 0.1667, 0.4265], ["C", 0.5, 0.5, 0.4265], ["C", 0.6667, 0.8333, 0.4265], ["C", 0.5, 1.0, 0.4265], ["C", 0.6667, 0.3333, 0.4265], ["C", 0.8333, 0.6667, 0.4265], ["C", 0.8333, 0.1667, 0.4265], ["Si", 1.0, 0.5, 0.3845], ["Si", 0.1667, 0.8333, 0.3845], ["Si", 0.0, 0.0, 0.3845], ["Si", 0.1667, 0.3333, 0.3845], ["Si", 0.3333, 0.6667, 0.3845], ["Si", 0.3333, 0.1667, 0.3845], ["Si", 0.5, 0.5, 0.3845], ["Si", 0.6667, 0.8333, 0.3845], ["Si", 0.5, 1.0, 0.3845], ["Si", 0.6667, 0.3333, 0.3845], ["Si", 0.8333, 0.6667, 0.3845], ["Si", 0.8333, 0.1667, 0.3845], ["C", 0.1667, 0.6667, 0.3705], ["C", 0.3333, 0.0, 0.3705], ["C", 0.1667, 0.1667, 0.3705], ["C", 0.3333, 0.5, 0.3705], ["C", 0.5, 0.8333, 0.3705], ["C", 0.5, 0.3333, 0.3705], ["C", 0.6667, 0.6667, 0.3705], ["C", 0.8333, 0.0, 0.3705], ["C", 0.6667, 0.1667, 0.3705], ["C", 0.8333, 0.5, 0.3705], ["C", 0.0, 0.8333, 0.3705], ["C", 0.0, 0.3333, 0.3705], ["H", 0.1667, 0.6667, 0.3468], ["H", 0.3333, 0.0, 0.3468], ["H", 0.1667, 0.1667, 0.3468], ["H", 0.3333, 0.5, 0.3468], ["H", 0.5, 0.8333, 0.3468], ["H", 0.5, 0.3333, 0.3468], ["H", 0.6667, 0.6667, 0.3468], ["H", 0.8333, 0.0, 0.3468], ["H", 0.6667, 0.1667, 0.3468], ["H", 0.8333, 0.5, 0.3468], ["H", 0.0, 0.8333, 0.3468], ["H", 0.0, 0.3333, 0.3468], ["Si", 0.9965, 0.5026, 0.0007], ["Si", 0.166, 0.8354, 0.0003], ["Si", 0.0011, 0.0093, 0.9995], ["Si", 0.168, 0.3416, 0.9991], ["Si", 0.3332, 0.6683, 0.0009], ["Si", 0.3322, 0.1736, 0.9998], ["Si", 0.5053, 0.5051, 0.0009], ["Si", 0.6734, 0.8358, 0.9979], ["Si", 0.4978, 0.0025, 0.0016], ["Si", 0.6618, 0.3322, 0.0009], ["Si", 0.8336, 0.6671, 0.0004], ["Si", 0.8251, 0.1689, 0.9996], ["C", 0.1664, 0.6689, 0.0144], ["C", 0.3305, 0.0034, 0.0136], ["C", 0.1662, 0.1729, 0.0137], ["C", 0.3358, 0.5033, 0.0139], ["C", 0.5033, 0.8354, 0.0125], ["C", 0.4989, 0.3361, 0.0148], ["C", 0.6699, 0.6714, 0.0141], ["C", 0.8328, 0.0042, 0.0133], ["C", 0.6629, 0.1683, 0.0153], ["C", 0.8297, 0.4999, 0.0144], ["C", 0.9995, 0.8383, 0.013], ["C", 0.9976, 0.3351, 0.0129], ["Si", 0.1666, 0.667, 0.0561], ["Si", 0.3326, 0.0008, 0.0558], ["Si", 0.1664, 0.1679, 0.0557], ["Si", 0.3336, 0.5001, 0.0559], ["Si", 0.5013, 0.8336, 0.0554], ["Si", 0.4998, 0.3337, 0.0562], ["Si", 0.6674, 0.6678, 0.0559], ["Si", 0.8331, 0.0005, 0.0555], ["Si", 0.6663, 0.1671, 0.0564], ["Si", 0.8324, 0.4998, 0.0561], ["Si", 0.9998, 0.8345, 0.0556], ["Si", 0.9996, 0.3333, 0.0554], ["C", 0.1667, 0.5, 0.0697], ["C", 0.3333, 0.8333, 0.0697], ["C", 0.1667, 1.0, 0.0697], ["C", 0.3333, 0.3333, 0.0697], ["C", 0.5, 0.6667, 0.0697], ["C", 0.5, 0.1667, 0.0697], ["C", 0.6667, 0.5, 0.0697], ["C", 0.8333, 0.8333, 0.0697], ["C", 0.6667, 1.0, 0.0697], ["C", 0.8333, 0.3333, 0.0697], ["C", 0.0, 0.6667, 0.0697], ["C", 0.0, 0.1667, 0.0697], ["Si", 0.1667, 0.5, 0.1117], ["Si", 0.3333, 0.8333, 0.1117], ["Si", 0.1667, 1.0, 0.1117], ["Si", 0.3333, 0.3333, 0.1117], ["Si", 0.5, 0.6667, 0.1117], ["Si", 0.5, 0.1667, 0.1117], ["Si", 0.6667, 0.5, 0.1117], ["Si", 0.8333, 0.8333, 0.1117], ["Si", 0.6667, 1.0, 0.1117], ["Si", 0.8333, 0.3333, 0.1117], ["Si", 0.0, 0.6667, 0.1117], ["Si", 0.0, 0.1667, 0.1117], ["C", 0.1667, 0.6667, 0.1257], ["C", 0.3333, 0.0, 0.1257], ["C", 0.1667, 0.1667, 0.1257], ["C", 0.3333, 0.5, 0.1257], ["C", 0.5, 0.8333, 0.1257], ["C", 0.5, 0.3333, 0.1257], ["C", 0.6667, 0.6667, 0.1257], ["C", 0.8333, 0.0, 0.1257], ["C", 0.6667, 0.1667, 0.1257], ["C", 0.8333, 0.5, 0.1257], ["C", 0.0, 0.8333, 0.1257], ["C", 0.0, 0.3333, 0.1257], ["Si", 0.1667, 0.6667, 0.1676], ["Si", 0.3333, 0.0, 0.1676], ["Si", 0.1667, 0.1667, 0.1676], ["Si", 0.3333, 0.5, 0.1676], ["Si", 0.5, 0.8333, 0.1676], ["Si", 0.5, 0.3333, 0.1676], ["Si", 0.6667, 0.6667, 0.1676], ["Si", 0.8333, 0.0, 0.1676], ["Si", 0.6667, 0.1667, 0.1676], ["Si", 0.8333, 0.5, 0.1676], ["Si", 0.0, 0.8333, 0.1676], ["Si", 0.0, 0.3333, 0.1676], ["C", 1.0, 0.5, 0.1814], ["C", 0.1667, 0.8333, 0.1814], ["C", 0.0, 0.0, 0.1814], ["C", 0.1667, 0.3333, 0.1814], ["C", 0.3333, 0.6667, 0.1814], ["C", 0.3333, 0.1667, 0.1814], ["C", 0.5, 0.5, 0.1814], ["C", 0.6667, 0.8333, 0.1814], ["C", 0.5, 1.0, 0.1814], ["C", 0.6667, 0.3333, 0.1814], ["C", 0.8333, 0.6667, 0.1814], ["C", 0.8333, 0.1667, 0.1814], ["Si", 1.0, 0.5, 0.2234], ["Si", 0.1667, 0.8333, 0.2234], ["Si", 0.0, 0.0, 0.2234], ["Si", 0.1667, 0.3333, 0.2234], ["Si", 0.3333, 0.6667, 0.2234], ["Si", 0.3333, 0.1667, 0.2234], ["Si", 0.5, 0.5, 0.2234], ["Si", 0.6667, 0.8333, 0.2234], ["Si", 0.5, 1.0, 0.2234], ["Si", 0.6667, 0.3333, 0.2234], ["Si", 0.8333, 0.6667, 0.2234], ["Si", 0.8333, 0.1667, 0.2234], ["C", 0.1667, 0.6667, 0.2374], ["C", 0.3333, 0.0, 0.2374], ["C", 0.1667, 0.1667, 0.2374], ["C", 0.3333, 0.5, 0.2374], ["C", 0.5, 0.8333, 0.2374], ["C", 0.5, 0.3333, 0.2374], ["C", 0.6667, 0.6667, 0.2374], ["C", 0.8333, 0.0, 0.2374], ["C", 0.6667, 0.1667, 0.2374], ["C", 0.8333, 0.5, 0.2374], ["C", 0.0, 0.8333, 0.2374], ["C", 0.0, 0.3333, 0.2374], ["H", 0.1667, 0.6667, 0.2612], ["H", 0.3333, 0.0, 0.2612], ["H", 0.1667, 0.1667, 0.2612], ["H", 0.3333, 0.5, 0.2612], ["H", 0.5, 0.8333, 0.2612], ["H", 0.5, 0.3333, 0.2612], ["H", 0.6667, 0.6667, 0.2612], ["H", 0.8333, 0.0, 0.2612], ["H", 0.6667, 0.1667, 0.2612], ["H", 0.8333, 0.5, 0.2612], ["H", 0.0, 0.8333, 0.2612], ["H", 0.0, 0.3333, 0.2612], ["Ti", 0.0198, 0.2608, 0.8802], ["Ti", 0.5229, 0.3038, 0.8319], ["O", 0.7032, 0.8355, 0.9613], ["Ti", 0.172, 0.6978, 0.671], ["O", 0.6745, 0.3028, 0.7974], ["O", 0.3364, 0.3658, 0.9198], ["N", 0.9938, 0.6497, 0.6957], ["N", 0.8574, 0.1991, 0.8001], ["O", 0.5016, 0.5124, 0.6446], ["Ti", 0.1453, 0.4732, 0.8353], ["O", 0.3266, 0.8177, 0.6925], ["O", 0.9191, 0.1405, 0.7002], ["O", 0.3005, 0.12, 0.7543], ["N", 0.3442, 0.1735, 0.6474], ["O", 0.9018, 0.7915, 0.8583], ["O", 0.7632, 0.9354, 0.8118], ["Ti", 0.4898, 0.3484, 0.9418], ["O", 0.5095, 0.3428, 0.74], ["O", 0.9609, 0.6122, 0.7501], ["O", 0.9196, 0.3248, 0.8571], ["Hf", 0.4177, 0.4852, 0.8796], ["O", 0.5333, 0.6886, 0.7871], ["N", 0.6395, 0.5657, 0.9044], ["Ti", 0.7249, 0.6184, 0.8633], ["Ti", 0.0332, 0.6734, 0.9405], ["O", 0.4961, 0.8669, 0.8583], ["O", 0.9793, 0.0821, 0.8617], ["O", 0.2686, 0.9464, 0.8556], ["O", 0.7236, 0.4607, 0.8446], ["N", 0.3302, 0.1986, 0.962], ["Ti", 0.6969, 0.0323, 0.7831], ["O", 0.6752, 0.5063, 0.6878], ["Ti", 0.0879, 0.6397, 0.7793], ["O", 0.0126, 0.0283, 0.6457], ["Ti", 0.0298, 0.3336, 0.7752], ["Ti", 0.6643, 0.6769, 0.6715], ["O", 0.8161, 0.8845, 0.9088], ["N", 0.0004, 0.4994, 0.8094], ["O", 0.3393, 0.4442, 0.7443], ["N", 0.3183, 0.6531, 0.6462], ["O", 0.1654, 0.5188, 0.6949], ["Ti", 0.423, 0.9906, 0.8315], ["O", 0.7266, 0.6444, 0.7458], ["O", 0.1559, 0.8211, 0.9638], ["O", 0.4897, 0.0064, 0.9653], ["O", 0.3582, 0.3447, 0.6899], ["Ti", 0.941, 0.0826, 0.8204], ["N", 0.6476, 0.9799, 0.6926], ["Hf", 0.3725, 0.1126, 0.8837], ["O", 0.9481, 0.7508, 0.9143], ["Ti", 0.8209, 0.3525, 0.8237], ["O", 0.396, 0.1155, 0.8042], ["O", 0.8167, 0.6567, 0.644], ["O", 0.9937, 0.522, 0.6437], ["O", 0.9894, 0.5164, 0.9649], ["Ti", 0.9777, 0.9205, 0.8875], ["O", 0.1874, 0.3387, 0.6459], ["O", 0.4106, 0.9596, 0.909], ["Ti", 0.6085, 0.131, 0.9386], ["Ti", 0.9676, 0.0567, 0.732], ["Ti", 0.8072, 0.0042, 0.6706], ["O", 0.8418, 0.66, 0.9638], ["O", 0.493, 0.9759, 0.6433], ["Ti", 0.3186, 0.5158, 0.6732], ["O", 0.5176, 0.9245, 0.8029], ["O", 0.0664, 0.0351, 0.805], ["O", 0.4974, 0.3889, 0.7955], ["N", 0.7877, 0.1561, 0.9622], ["N", 0.4033, 0.3024, 0.8619], ["N", 0.5723, 0.6377, 0.8494], ["O", 0.6744, 0.0244, 0.9141], ["O", 0.6397, 0.3145, 0.9644], ["O", 0.7857, 0.0183, 0.7491], ["O", 0.3103, 0.6349, 0.8249], ["Ti", 0.8448, 0.516, 0.6703], ["O", 0.006, 0.0373, 0.9627], ["Ti", 0.2543, 0.5446, 0.9325], ["O", 0.1772, 0.3603, 0.9626], ["O", 0.5355, 0.2359, 0.9154], ["Ti", 0.5139, 0.7482, 0.8225], ["Ti", 0.4905, 0.8474, 0.6712], ["O", 0.1456, 0.1152, 0.7054], ["Ti", 0.304, 0.2737, 0.7304], ["N", 0.6662, 0.8262, 0.646], ["Hf", 0.7253, 0.1684, 0.7164], ["Ti", 0.4976, 0.8653, 0.8973], ["Ti", 0.1701, 0.1918, 0.9364], ["Ti", 0.7542, 0.7078, 0.9313], ["O", 0.1664, 0.0601, 0.9048], ["N", 0.0029, 0.9036, 0.7473], ["N", 0.5424, 0.154, 0.8522], ["Ti", 0.0094, 0.4966, 0.7209], ["O", 0.1411, 0.6115, 0.9185], ["O", 0.8482, 0.3722, 0.6954], ["N", 0.1972, 0.426, 0.8737], ["O", 0.4929, 0.6566, 0.6904], ["O", 0.5619, 0.2013, 0.6961], ["O", 0.1448, 0.5296, 0.7574], ["Hf", 0.5324, 0.5308, 0.7641], ["Ti", 0.5084, 0.2203, 0.7704], ["O", 0.6013, 0.1202, 0.7547], ["O", 0.9015, 0.3199, 0.7445], ["Ti", 0.5209, 0.3081, 0.6738], ["O", 0.1678, 0.8239, 0.6438], ["N", 0.0031, 0.1968, 0.9189], ["Ti", 0.837, 0.0456, 0.9386], ["O", 0.3258, 0.6569, 0.9645], ["O", 0.533, 0.515, 0.9647], ["O", 0.8266, 0.1458, 0.644], ["O", 0.126, 0.3255, 0.8121], ["O", 0.4167, 0.6619, 0.9087], ["Ti", 0.1892, 0.1735, 0.666], ["O", 0.0897, 0.2133, 0.7546], ["Ti", 0.8908, 0.734, 0.7259], ["O", 0.1827, 0.8317, 0.7885], ["O", 0.6691, 0.3458, 0.6439], ["O", 0.8197, 0.8224, 0.6953], ["Ti", 0.1526, 0.9804, 0.7773]]}, "structure_after_r2scan": {"lattice_angstrom": [[9.228, 5.328, 0.0], [-9.228, 5.328, 0.0], [0.0, 0.0, 45.076]], "sites_fractional": [["Si", 0.9987, 0.5013, 0.6073], ["Si", 0.166, 0.8306, 0.6081], ["Si", 0.9998, 0.0004, 0.6075], ["Si", 0.1681, 0.3324, 0.6083], ["Si", 0.3297, 0.6625, 0.6079], ["Si", 0.3357, 0.1653, 0.6081], ["Si", 0.4992, 0.4985, 0.6082], ["Si", 0.665, 0.8294, 0.6075], ["Si", 0.4975, 0.9934, 0.6079], ["Si", 0.6647, 0.3324, 0.6075], ["Si", 0.83, 0.6639, 0.608], ["Si", 0.8321, 0.165, 0.6073], ["C", 0.1657, 0.6654, 0.5934], ["C", 0.3326, 0.9976, 0.5943], ["C", 0.1675, 0.1658, 0.5942], ["C", 0.3328, 0.4978, 0.5941], ["C", 0.4982, 0.8286, 0.5936], ["C", 0.4996, 0.3328, 0.5939], ["C", 0.6652, 0.6638, 0.5937], ["C", 0.8323, 0.9981, 0.5936], ["C", 0.6645, 0.1647, 0.5946], ["C", 0.8316, 0.4984, 0.5937], ["C", 0.9987, 0.8319, 0.595], ["C", 0.0006, 0.3335, 0.595], ["Si", 0.1667, 0.6666, 0.552], ["Si", 0.3331, 0.9995, 0.5524], ["Si", 0.167, 0.1667, 0.5523], ["Si", 0.3334, 0.4996, 0.5522], ["Si", 0.4995, 0.8321, 0.5521], ["Si", 0.4998, 0.3333, 0.5522], ["Si", 0.6662, 0.666, 0.5521], ["Si", 0.833, 0.9993, 0.552], ["Si", 0.666, 0.1662, 0.5524], ["Si", 0.8328, 0.4998, 0.552], ["Si", 0.9996, 0.833, 0.5525], ["Si", 0.0005, 0.3335, 0.5524], ["C", 0.1667, 0.5, 0.5383], ["C", 0.3333, 0.8333, 0.5383], ["C", 0.1667, 1.0, 0.5383], ["C", 0.3333, 0.3333, 0.5383], ["C", 0.5, 0.6667, 0.5383], ["C", 0.5, 0.1667, 0.5383], ["C", 0.6667, 0.5, 0.5383], ["C", 0.8333, 0.8333, 0.5383], ["C", 0.6667, 1.0, 0.5383], ["C", 0.8333, 0.3333, 0.5383], ["C", 0.0, 0.6667, 0.5383], ["C", 0.0, 0.1667, 0.5383], ["Si", 0.1667, 0.5, 0.4962], ["Si", 0.3333, 0.8333, 0.4962], ["Si", 0.1667, 1.0, 0.4962], ["Si", 0.3333, 0.3333, 0.4962], ["Si", 0.5, 0.6667, 0.4962], ["Si", 0.5, 0.1667, 0.4962], ["Si", 0.6667, 0.5, 0.4962], ["Si", 0.8333, 0.8333, 0.4962], ["Si", 0.6667, 1.0, 0.4962], ["Si", 0.8333, 0.3333, 0.4962], ["Si", 0.0, 0.6667, 0.4962], ["Si", 0.0, 0.1667, 0.4962], ["C", 0.1667, 0.6667, 0.4823], ["C", 0.3333, 0.0, 0.4823], ["C", 0.1667, 0.1667, 0.4823], ["C", 0.3333, 0.5, 0.4823], ["C", 0.5, 0.8333, 0.4823], ["C", 0.5, 0.3333, 0.4823], ["C", 0.6667, 0.6667, 0.4823], ["C", 0.8333, 0.0, 0.4823], ["C", 0.6667, 0.1667, 0.4823], ["C", 0.8333, 0.5, 0.4823], ["C", 0.0, 0.8333, 0.4823], ["C", 0.0, 0.3333, 0.4823], ["Si", 0.1667, 0.6667, 0.4404], ["Si", 0.3333, 0.0, 0.4404], ["Si", 0.1667, 0.1667, 0.4404], ["Si", 0.3333, 0.5, 0.4404], ["Si", 0.5, 0.8333, 0.4404], ["Si", 0.5, 0.3333, 0.4404], ["Si", 0.6667, 0.6667, 0.4404], ["Si", 0.8333, 0.0, 0.4404], ["Si", 0.6667, 0.1667, 0.4404], ["Si", 0.8333, 0.5, 0.4404], ["Si", 0.0, 0.8333, 0.4404], ["Si", 0.0, 0.3333, 0.4404], ["C", 1.0, 0.5, 0.4265], ["C", 0.1667, 0.8333, 0.4265], ["C", 0.0, 0.0, 0.4265], ["C", 0.1667, 0.3333, 0.4265], ["C", 0.3333, 0.6667, 0.4265], ["C", 0.3333, 0.1667, 0.4265], ["C", 0.5, 0.5, 0.4265], ["C", 0.6667, 0.8333, 0.4265], ["C", 0.5, 1.0, 0.4265], ["C", 0.6667, 0.3333, 0.4265], ["C", 0.8333, 0.6667, 0.4265], ["C", 0.8333, 0.1667, 0.4265], ["Si", 1.0, 0.5, 0.3845], ["Si", 0.1667, 0.8333, 0.3845], ["Si", 0.0, 0.0, 0.3845], ["Si", 0.1667, 0.3333, 0.3845], ["Si", 0.3333, 0.6667, 0.3845], ["Si", 0.3333, 0.1667, 0.3845], ["Si", 0.5, 0.5, 0.3845], ["Si", 0.6667, 0.8333, 0.3845], ["Si", 0.5, 1.0, 0.3845], ["Si", 0.6667, 0.3333, 0.3845], ["Si", 0.8333, 0.6667, 0.3845], ["Si", 0.8333, 0.1667, 0.3845], ["C", 0.1667, 0.6667, 0.3705], ["C", 0.3333, 0.0, 0.3705], ["C", 0.1667, 0.1667, 0.3705], ["C", 0.3333, 0.5, 0.3705], ["C", 0.5, 0.8333, 0.3705], ["C", 0.5, 0.3333, 0.3705], ["C", 0.6667, 0.6667, 0.3705], ["C", 0.8333, 0.0, 0.3705], ["C", 0.6667, 0.1667, 0.3705], ["C", 0.8333, 0.5, 0.3705], ["C", 0.0, 0.8333, 0.3705], ["C", 0.0, 0.3333, 0.3705], ["H", 0.1667, 0.6667, 0.3468], ["H", 0.3333, 0.0, 0.3468], ["H", 0.1667, 0.1667, 0.3468], ["H", 0.3333, 0.5, 0.3468], ["H", 0.5, 0.8333, 0.3468], ["H", 0.5, 0.3333, 0.3468], ["H", 0.6667, 0.6667, 0.3468], ["H", 0.8333, 0.0, 0.3468], ["H", 0.6667, 0.1667, 0.3468], ["H", 0.8333, 0.5, 0.3468], ["H", 0.0, 0.8333, 0.3468], ["H", 0.0, 0.3333, 0.3468], ["Si", 0.9972, 0.5006, 0.0011], ["Si", 0.1662, 0.833, 0.0002], ["Si", 0.001, 0.0059, 0.9998], ["Si", 0.169, 0.3401, 0.9984], ["Si", 0.3342, 0.6681, 0.001], ["Si", 0.3327, 0.171, 0.9995], ["Si", 0.5071, 0.5035, 0.9999], ["Si", 0.6727, 0.8334, 0.9987], ["Si", 0.4985, 0.0005, 0.0015], ["Si", 0.6635, 0.3311, 0.0008], ["Si", 0.8344, 0.6652, 0.0012], ["Si", 0.8282, 0.1676, 0.9998], ["C", 0.167, 0.6674, 0.0145], ["C", 0.3312, 0.0012, 0.0135], ["C", 0.1666, 0.1713, 0.0134], ["C", 0.3372, 0.5022, 0.0133], ["C", 0.5035, 0.8342, 0.013], ["C", 0.4998, 0.3348, 0.0144], ["C", 0.6697, 0.6687, 0.0142], ["C", 0.8336, 0.0021, 0.0136], ["C", 0.6644, 0.1669, 0.0151], ["C", 0.8307, 0.4981, 0.0148], ["C", 0.0005, 0.8365, 0.0133], ["C", 0.9997, 0.3341, 0.013], ["Si", 0.1667, 0.6668, 0.0561], ["Si", 0.3326, 0.0003, 0.0557], ["Si", 0.1665, 0.1678, 0.0555], ["Si", 0.3339, 0.4997, 0.0555], ["Si", 0.5012, 0.8334, 0.0556], ["Si", 0.4998, 0.3335, 0.0559], ["Si", 0.6671, 0.667, 0.0559], ["Si", 0.8332, 0.0002, 0.0556], ["Si", 0.6664, 0.1669, 0.0563], ["Si", 0.8323, 0.4991, 0.0562], ["Si", 0.0, 0.8342, 0.0556], ["Si", 0.9999, 0.333, 0.0554], ["C", 0.1667, 0.5, 0.0697], ["C", 0.3333, 0.8333, 0.0697], ["C", 0.1667, 1.0, 0.0697], ["C", 0.3333, 0.3333, 0.0697], ["C", 0.5, 0.6667, 0.0697], ["C", 0.5, 0.1667, 0.0697], ["C", 0.6667, 0.5, 0.0697], ["C", 0.8333, 0.8333, 0.0697], ["C", 0.6667, 1.0, 0.0697], ["C", 0.8333, 0.3333, 0.0697], ["C", 0.0, 0.6667, 0.0697], ["C", 0.0, 0.1667, 0.0697], ["Si", 0.1667, 0.5, 0.1117], ["Si", 0.3333, 0.8333, 0.1117], ["Si", 0.1667, 1.0, 0.1117], ["Si", 0.3333, 0.3333, 0.1117], ["Si", 0.5, 0.6667, 0.1117], ["Si", 0.5, 0.1667, 0.1117], ["Si", 0.6667, 0.5, 0.1117], ["Si", 0.8333, 0.8333, 0.1117], ["Si", 0.6667, 1.0, 0.1117], ["Si", 0.8333, 0.3333, 0.1117], ["Si", 0.0, 0.6667, 0.1117], ["Si", 0.0, 0.1667, 0.1117], ["C", 0.1667, 0.6667, 0.1257], ["C", 0.3333, 0.0, 0.1257], ["C", 0.1667, 0.1667, 0.1257], ["C", 0.3333, 0.5, 0.1257], ["C", 0.5, 0.8333, 0.1257], ["C", 0.5, 0.3333, 0.1257], ["C", 0.6667, 0.6667, 0.1257], ["C", 0.8333, 0.0, 0.1257], ["C", 0.6667, 0.1667, 0.1257], ["C", 0.8333, 0.5, 0.1257], ["C", 0.0, 0.8333, 0.1257], ["C", 0.0, 0.3333, 0.1257], ["Si", 0.1667, 0.6667, 0.1676], ["Si", 0.3333, 0.0, 0.1676], ["Si", 0.1667, 0.1667, 0.1676], ["Si", 0.3333, 0.5, 0.1676], ["Si", 0.5, 0.8333, 0.1676], ["Si", 0.5, 0.3333, 0.1676], ["Si", 0.6667, 0.6667, 0.1676], ["Si", 0.8333, 0.0, 0.1676], ["Si", 0.6667, 0.1667, 0.1676], ["Si", 0.8333, 0.5, 0.1676], ["Si", 0.0, 0.8333, 0.1676], ["Si", 0.0, 0.3333, 0.1676], ["C", 1.0, 0.5, 0.1814], ["C", 0.1667, 0.8333, 0.1814], ["C", 0.0, 0.0, 0.1814], ["C", 0.1667, 0.3333, 0.1814], ["C", 0.3333, 0.6667, 0.1814], ["C", 0.3333, 0.1667, 0.1814], ["C", 0.5, 0.5, 0.1814], ["C", 0.6667, 0.8333, 0.1814], ["C", 0.5, 1.0, 0.1814], ["C", 0.6667, 0.3333, 0.1814], ["C", 0.8333, 0.6667, 0.1814], ["C", 0.8333, 0.1667, 0.1814], ["Si", 1.0, 0.5, 0.2234], ["Si", 0.1667, 0.8333, 0.2234], ["Si", 0.0, 0.0, 0.2234], ["Si", 0.1667, 0.3333, 0.2234], ["Si", 0.3333, 0.6667, 0.2234], ["Si", 0.3333, 0.1667, 0.2234], ["Si", 0.5, 0.5, 0.2234], ["Si", 0.6667, 0.8333, 0.2234], ["Si", 0.5, 1.0, 0.2234], ["Si", 0.6667, 0.3333, 0.2234], ["Si", 0.8333, 0.6667, 0.2234], ["Si", 0.8333, 0.1667, 0.2234], ["C", 0.1667, 0.6667, 0.2374], ["C", 0.3333, 0.0, 0.2374], ["C", 0.1667, 0.1667, 0.2374], ["C", 0.3333, 0.5, 0.2374], ["C", 0.5, 0.8333, 0.2374], ["C", 0.5, 0.3333, 0.2374], ["C", 0.6667, 0.6667, 0.2374], ["C", 0.8333, 0.0, 0.2374], ["C", 0.6667, 0.1667, 0.2374], ["C", 0.8333, 0.5, 0.2374], ["C", 0.0, 0.8333, 0.2374], ["C", 0.0, 0.3333, 0.2374], ["H", 0.1667, 0.6667, 0.2612], ["H", 0.3333, 0.0, 0.2612], ["H", 0.1667, 0.1667, 0.2612], ["H", 0.3333, 0.5, 0.2612], ["H", 0.5, 0.8333, 0.2612], ["H", 0.5, 0.3333, 0.2612], ["H", 0.6667, 0.6667, 0.2612], ["H", 0.8333, 0.0, 0.2612], ["H", 0.6667, 0.1667, 0.2612], ["H", 0.8333, 0.5, 0.2612], ["H", 0.0, 0.8333, 0.2612], ["H", 0.0, 0.3333, 0.2612], ["Ti", 0.0104, 0.2304, 0.8768], ["Ti", 0.5119, 0.2609, 0.8336], ["O", 0.699, 0.8297, 0.9623], ["Ti", 0.1699, 0.6924, 0.6714], ["O", 0.7056, 0.2406, 0.8021], ["O", 0.3313, 0.334, 0.9175], ["N", 0.9879, 0.6284, 0.6968], ["N", 0.9082, 0.1537, 0.7982], ["O", 0.4997, 0.5016, 0.6451], ["Ti", 0.1763, 0.4929, 0.8293], ["O", 0.3276, 0.8106, 0.6926], ["O", 0.9474, 0.1002, 0.6965], ["O", 0.279, 0.0671, 0.7548], ["N", 0.3441, 0.1722, 0.6464], ["O", 0.8857, 0.7611, 0.86], ["O", 0.7468, 0.8563, 0.8187], ["Ti", 0.4928, 0.3372, 0.9399], ["O", 0.4634, 0.3016, 0.7396], ["O", 0.889, 0.5368, 0.75], ["O", 0.8691, 0.2618, 0.8634], ["Hf", 0.3921, 0.4454, 0.8776], ["O", 0.5019, 0.6398, 0.7904], ["N", 0.6344, 0.5329, 0.907], ["Ti", 0.7128, 0.5867, 0.8663], ["Ti", 0.0322, 0.6662, 0.9409], ["O", 0.5221, 0.8549, 0.8608], ["O", 0.9774, 0.0508, 0.8612], ["O", 0.2663, 0.9097, 0.8559], ["O", 0.713, 0.4277, 0.8462], ["N", 0.3296, 0.1918, 0.9617], ["Ti", 0.7107, 0.0755, 0.7835], ["O", 0.6801, 0.5067, 0.6897], ["Ti", 0.0288, 0.5863, 0.779], ["O", 0.0045, 0.0174, 0.6441], ["Ti", 0.0652, 0.2905, 0.7682], ["Ti", 0.6568, 0.669, 0.6715], ["O", 0.7982, 0.8564, 0.9101], ["N", 0.9988, 0.4937, 0.8171], ["O", 0.2697, 0.3742, 0.747], ["N", 0.3157, 0.6486, 0.6464], ["O", 0.1604, 0.5048, 0.6946], ["Ti", 0.4267, 0.9558, 0.8335], ["O", 0.6606, 0.5946, 0.7456], ["O", 0.1549, 0.8169, 0.9637], ["O", 0.4922, 0.0029, 0.9652], ["O", 0.3344, 0.3276, 0.6903], ["Ti", 0.921, 0.008, 0.8204], ["N", 0.659, 0.9836, 0.6908], ["Hf", 0.359, 0.0703, 0.8849], ["O", 0.9374, 0.7291, 0.9149], ["Ti", 0.8238, 0.3437, 0.8321], ["O", 0.4022, 0.0834, 0.8062], ["O", 0.814, 0.6504, 0.6444], ["O", 0.9935, 0.5176, 0.6436], ["O", 0.9898, 0.5095, 0.9652], ["Ti", 0.9619, 0.8914, 0.8892], ["O", 0.1828, 0.3327, 0.6453], ["O", 0.3929, 0.9149, 0.9083], ["Ti", 0.622, 0.1295, 0.9404], ["Ti", 0.891, 0.9721, 0.7284], ["Ti", 0.8151, 0.0092, 0.6662], ["O", 0.8425, 0.6554, 0.9648], ["O", 0.4916, 0.9696, 0.6434], ["Ti", 0.3088, 0.5031, 0.6724], ["O", 0.5592, 0.933, 0.8041], ["O", 0.06, 0.9788, 0.8055], ["O", 0.5116, 0.3511, 0.794], ["N", 0.7973, 0.1544, 0.9621], ["N", 0.389, 0.263, 0.8612], ["N", 0.5606, 0.5991, 0.851], ["O", 0.6713, 0.0124, 0.9162], ["O", 0.6436, 0.3119, 0.9642], ["O", 0.7558, 0.9976, 0.7481], ["O", 0.3285, 0.6691, 0.8274], ["Ti", 0.8432, 0.5062, 0.6697], ["O", 0.0038, 0.0284, 0.9629], ["Ti", 0.2491, 0.539, 0.9349], ["O", 0.1789, 0.3595, 0.9615], ["O", 0.5268, 0.2083, 0.9162], ["Ti", 0.5427, 0.7393, 0.8235], ["Ti", 0.491, 0.8434, 0.6716], ["O", 0.1717, 0.0643, 0.7003], ["Ti", 0.2632, 0.2107, 0.7288], ["N", 0.6673, 0.8225, 0.6459], ["Hf", 0.7098, 0.1606, 0.7152], ["Ti", 0.5, 0.8408, 0.8993], ["Ti", 0.1685, 0.1684, 0.9353], ["Ti", 0.7336, 0.6816, 0.934], ["O", 0.1577, 0.029, 0.906], ["N", 0.9451, 0.8363, 0.7464], ["N", 0.5332, 0.1192, 0.8554], ["Ti", 0.9995, 0.4712, 0.7198], ["O", 0.1366, 0.6014, 0.9185], ["O", 0.8393, 0.3521, 0.6937], ["N", 0.1856, 0.3961, 0.8655], ["O", 0.487, 0.649, 0.6897], ["O", 0.5503, 0.1958, 0.6954], ["O", 0.1178, 0.5145, 0.7566], ["Hf", 0.4755, 0.4767, 0.7658], ["Ti", 0.4713, 0.1815, 0.7698], ["O", 0.5954, 0.1241, 0.7535], ["O", 0.9113, 0.2818, 0.7411], ["Ti", 0.5089, 0.3036, 0.6731], ["O", 0.1646, 0.8174, 0.6443], ["N", 0.0026, 0.173, 0.9166], ["Ti", 0.8375, 0.0342, 0.9385], ["O", 0.3305, 0.6636, 0.9645], ["O", 0.5382, 0.5112, 0.9634], ["O", 0.8333, 0.157, 0.6433], ["O", 0.19, 0.3823, 0.8003], ["O", 0.4045, 0.6281, 0.9083], ["Ti", 0.1828, 0.1544, 0.6661], ["O", 0.0644, 0.1252, 0.7502], ["Ti", 0.8295, 0.6596, 0.7272], ["O", 0.1399, 0.7791, 0.782], ["O", 0.6628, 0.3433, 0.6442], ["O", 0.7951, 0.7988, 0.6991], ["Ti", 0.1059, 0.9241, 0.7716]]}, "definitions": "The barrier for holes is the channel's valence edge less the insulator's, and that for electrons is the insulator's conduction edge less the channel's. By our own rule, the glass's valence edge passes over one filled level for every 20 anions, which in oxides usually puts it 0.2 to 0.7 eV under the highest, and with nitrogen can put it further. Its conduction edge passes over up to as many empty levels that are spread over fewer than ten atoms.", "run_times": ["r²SCAN and HSE06 on the channel's crystal (8 atoms): 8 s on 16 vCPUs (Intel Xeon).", "melt, quench and vibrations of the glass with PET-MAD, 6 runs (107 atoms): 1,695 to 2,465 s each on 4 vCPUs (AMD EPYC).", "r²SCAN relaxation of the glass in the DFT code, 6 runs (107 atoms): 314 to 590 s each on 16 vCPUs (Intel Xeon).", "levels of the glass in the DFT code, once with HSE06 and twice with dielectric-dependent PBE0, 6 runs (107 atoms): 467 to 957 s each on 16 vCPUs (Intel Xeon).", "melt and quench of the insulator on the channel with PET-MAD, 10 runs (286 atoms): 889 to 2,749 s each on 16 vCPUs (AMD EPYC, Intel Xeon).", "r²SCAN relaxation of the stack in the DFT code, 10 runs (382 atoms): 226 to 854 s each on 16 vCPUs (Intel Xeon)."]}